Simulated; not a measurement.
{"formula": "BaNiAl6", "space_group": "P4/mmm", "property": "electric field gradients and quadrupole couplings", "method": {"name": "r²SCAN", "program": "our DFT code", "known_error": "In our tests on 74 crystals, 83 quadrupole couplings of various elements lay typically 10% from the measured ones, and within 25% four times in five, though small ones can be far off."}, "notes": ["The gradients are for atoms at rest. Vzz is the tensor's principal value of largest size. A coupling is the size of eQVzz/h, for the isotope's tabulated quadrupole moment Q (Stone, IAEA, INDC(NDS)-0833, 2021). A site's number counts its element's sites in the structure's order.", "The gradient at Ni is less sure than the known error says. In our repeats of gradients over 0.3 × 10²¹ V/m² that passed our other checks, our DFT code's and VASP's sizes differed by over a quarter at 17 of 48 sites of Ni and 12 of 44 of Ir, against 4% of all others."], "caution": "Some of these results are doubtful; see the notes after them.", "structure": {"cell": {"a": 4.326, "c": 8.47}, "sites": [["Ba", "1a", 0, 0, 0], ["Ni", "1b", 0, 0, 0.5], ["Al", "2h", 0.5, 0.5, 0.1579], ["Al", "4i", 0, 0.5, 0.3454]], "relaxed_in": "r²SCAN", "starting_structure": "a calculated one from the Alexandria database"}, "values": {"sites": {"Ba": {"Vzz_1e21_V_per_m2": 5.0, "asymmetry": 0.0, "isotope": "137Ba", "quadrupole_coupling_size_MHz": 28.5, "highest_NQR_line_MHz": 14.3}, "Ni": {"Vzz_1e21_V_per_m2": -0.97, "asymmetry": 0.0, "isotope": "61Ni", "quadrupole_coupling_size_MHz": 3.8, "highest_NQR_line_MHz": 1.9}, "Al1": {"Vzz_1e21_V_per_m2": -0.45, "asymmetry": 0.0, "Vzz_axis": "along c (towards a neighbouring Al)", "isotope": "27Al", "quadrupole_coupling_size_MHz": 1.6, "highest_NQR_line_MHz": 0.479}, "Al2": {"Vzz_1e21_V_per_m2": 2.0, "asymmetry": 0.44, "Vzz_axis": "at right angles to c", "isotope": "27Al", "quadrupole_coupling_size_MHz": 7.11, "highest_NQR_line_MHz": 2.06}}}, "ground_state": {"method": "r²SCAN", "program": "our DFT code", "energy_above_hull_meV_per_atom": 68, "magnetic_order": "none"}, "notes_on_the_results": {"notes": ["At Al1, a coarser mesh of k-points changes the gradient by 5%.", "By Löwdin's projections, Al1's p orbital along the axis of Vzz holds 0.76 electrons, and the two across it 0.74 each on average; Al2's p orbital along the axis of Vzz holds 0.61 electrons, and the two across it 0.76 each on average. These counts move charge from anions to cations, so they compare only between sites with like neighbours, and to about 0.03 electron. In our tests an imbalance of under 0.2 electron followed the gradient poorly.", "At Ba and Ni, a coarser mesh of k-points may change the gradient by up to a quarter, or by 0.04 × 10²¹ V/m² where it is small."]}, "run_times": {"this_property": ["Our DFT code, r²SCAN single point with electric field gradients (8 atoms, 2,560 k-points): 9 s on 16 vCPUs (AMD EPYC).", "Our DFT code, r²SCAN single point with electric field gradients (8 atoms, 1,210 k-points): 10 s on 4 vCPUs (AMD EPYC).", "Our DFT code, r²SCAN single point (8 atoms, 512 k-points): 14 s on 4 vCPUs (AMD EPYC).", "Together these used 4.0 vCPU-minutes."]}}